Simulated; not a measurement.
{"formula": "BiIn2Te4", "space_group": "I4/m", "property": "magnetic ground state among collinear orders", "method": {"name": "r²SCAN+rVV10", "program": "dft", "known_error": "On insulators without a U in our tests, it told rightly whether a magnet has a net moment or is an antiferromagnet in 124 of 135, missed measured ordered moments by 0.4 μB on average, and gave an order to 9 of 22 that really have none. Its competing phases and elements may have used any of our builds. Put on one zero, their energies agreed within 0.13 meV per atom in nine of ten, but about one magnetic run in fifty ended in another state."}, "notes": ["The moments are spins alone, and a site's is that within a sphere whose radius is about 0.4 of its atom's shortest bond.", "The values with spin–orbit coupling rest on a further run, with no atom moved and the spins started along c. All the others leave it out.", "The ground state's two gaps alone don't show whether spin–orbit coupling has inverted the bands.", "Without spin–orbit coupling, the gap in r²SCAN+rVV10 of a compound of Pb, Bi or Po can be far wider than the real one, as it is in PbTe and Bi₂Te₃.", "With spin–orbit coupling a gap in r²SCAN+rVV10 is usually too narrow, unless the bands are inverted, so it needn't be nearer the real one than the gap without."], "caution": "Some of these results are doubtful; see the notes after them.", "values": {"magnetic_order": "antiferromagnetic", "kind_of_order_is_decided_in_this_method": true, "net_moment_μB_per_formula_unit": 0.0, "site_moments_μB": {"Bi": [0.43, -0.43]}, "with_spin_orbit": {"sizes_of_spin_moments_μB": {"Bi": 0.39}}, "without_it_on_the_same_k_points": {"sizes_of_spin_moments_μB": {"Bi": 0.43}}, "list_of_orders": [{"order": "the ground state's order (spins opposed in half of the Bi–Bi pairs at 6.90 Å and all at 7.25 Å)", "energy_meV_per_magnetic_atom": -4.7}, {"order": "spins opposed in half of the Bi–Bi pairs at 6.90 Å and none at 7.25 Å", "energy_meV_per_magnetic_atom": -4.6}, {"order": "parallel spins", "energy_meV_per_magnetic_atom": 0}, {"order": "spins opposed in all of the Bi–Bi pairs at 6.90 Å and none at 7.25 Å", "energy_meV_per_magnetic_atom": 0.5}]}, "structure": {"cell": {"a": 8.307, "c": 7.254}, "sites": [["Bi", "2a", 0, 0, 0], ["In", "4d", 0, 0.5, 0.25], ["Te", "8h", 0.1948, 0.327, 0]], "relaxed_in": "r²SCAN+rVV10", "starting_structure": "a calculated one from the Alexandria database"}, "ground_state": {"method": "r²SCAN+rVV10", "program": "dft", "energy_above_hull_meV_per_atom": 78}, "notes_on_the_results": {"notes": ["By their coarse meshes of k-points, the list's energies can be several meV off.", "The crystal lies 78 meV per atom above another structure of this formula, one built by analogy with a form of BiGa₂Se₄, in space group P4/nnc.", "Spins are opposed in half of the Bi–Bi pairs at 6.90 Å and in all at 7.25 Å. The spins form alternating (101) layers, 5.5 Å apart. With its spins parallel, the net moment is 1.00 μB per formula unit, which counts the spin outside the spheres too.", "This is the lowest state found from five collinear starts. The list's distances and energies, per Bi, are from rougher runs with fewer k-points, on the structure relaxed from parallel spins. With the full k-points, and relaxed only where that promised a gain, this state lies 4.5 meV per Bi below parallel spins. Relaxing this order promised next to no gain, so its structure is the one to which the parallel start relaxed. The list leaves out the state without moments, which lies at +271.", "By our own fit to the orders' energies, the couplings compete. So a non-collinear order, which this search leaves out, is likely to be lower."]}}